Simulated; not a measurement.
{"formula": "MgF2", "space_group": "P4_2/mnm", "property": "an insulator's gap by GW with its levels iterated, and r²SCAN's screening held", "method": {"name": "evGW₀, starting from the crystal as relaxed in r²SCAN", "program": "VASP 6.6.1; our DFT code", "as_run": ["evGW₀, by VASP on top of our DFT code's G₀W₀, on the structure that r²SCAN relaxed in our DFT code, without spin–orbit coupling or phonons. The levels in G are iterated, while the orbitals and the screening stay r²SCAN's."], "by_quantity": ["band gap, least direct gap: evGW₀"], "in_general": "The quasiparticle levels are put back into the Green's function until they reproduce themselves, while the orbitals and the screening stay r²SCAN's. That suits s and p semiconductors, and fails where r²SCAN's bands are poor. Spin–orbit coupling and phonons are left out. On nine simple solids it missed measured gaps, with phonons' effect removed, by 0.1 eV on average and 0.4 at worst. Our DFT code calculates the first step and VASP the further cycles. Our own scripts extrapolate the first step in plane waves and k-points, add the cycles' change, and interpolate onto denser bands."}, "notes": ["evGW₀, by VASP on top of our DFT code's G₀W₀, on the structure that r²SCAN relaxed in our DFT code, without spin–orbit coupling or phonons. The levels in G are iterated, while the orbitals and the screening stay r²SCAN's."], "values": {"band_gap_by_evGW₀_in_eV": 13.12, "least_direct_gap_by_evGW₀_in_eV": 13.12}, "structure": {"cell": {"a": 4.622, "c": 3.047}, "sites": [["Mg", "2a", 0, 0, 0], ["F", "4f", 0.3029, 0.3029, 0]], "relaxed_in": "r²SCAN", "starting_structure": "a measured one from the Crystallography Open Database"}, "notes_on_the_results": {"notes": ["Band gap by evGW₀: 13.12 eV, direct, at Γ.", "Between the two edge states r²SCAN gives a gap of 8.07 eV, one step of GW from it gives 12.57 and evGW₀ gives 13.12.", "One step keeps only the share Z of the correction, 0.83 at the top and 0.90 at the bottom, and iterating the levels restores part of the rest.", "Convergence: the first step is our DFT code's, extrapolated in its k-mesh and basis, with a remainder that is fitted to higher cutoffs in small cells. What the cycles add to it is VASP's, on 32 k-points with the screening cut off at 100 eV. The numerical error is about ±0.13 eV, its largest part from the first step's extrapolations."], "on_the_method": {"caveats": ["The numerical error is about ±0.13 eV, its largest part from the first step's extrapolations."], "uncertainty_of_the_calculation": {"band gap": "0.13 eV"}}}, "run_times": {"this_calculation": ["Our DFT code, G₀W₀@r²SCAN quasiparticle energies with their ground state, 6 runs (6 atoms): from 5 s (12 k-points, 172 bands, 100 eV screening cutoff) to 7.4 min (12 k-points, 1,206 bands, 400 eV screening cutoff) on 4 vCPUs (Intel Xeon), summing to 13 min.", "Our DFT code, r²SCAN single point with band energies, 2 runs (6 atoms, 128 k-points): 2 s (bands at 24 k-points) and 2 s (bands at 2 k-points) on 4 vCPUs (Intel Xeon)."]}}